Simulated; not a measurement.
{"series": "Core levels of the products of the adsorption of NF3 on Si₀.₅Ge₀.₅(100)", "what_changes": "how the surface is ended", "about": "These values are gathered from the members' own records, and the series may have further members that aren't given here. A pair of members is compared in the methods that have both. The methods disagree on it if two put it in opposite orders, each by more than any stated margin, and it's otherwise too close to tell if one is within that margin. Signs are counted likewise. A percentage is null where the mean size is within the margin. Agreement between methods doesn't show that they're right.", "quantities": [{"quantity": "F 1s binding energy from the clean face's vacuum level, in eV", "methods_and_checks": ["Plane-wave PAW DFT in VASP 6.6.1, as the difference of total energies with and without a core hole, corrected on a surface for the hole's periodic images. Each functional takes the same structure, which r²SCAN+rVV10 in our DFT code relaxed, mostly from a learned potential's proposal. Each element's binding energies are tied to one measured line, so the functionals' agreement on their size shows little, and it's their changes between members that test them. The runs have a frozen core, and on our test molecules r²SCAN's 2p shifts of Al, Si, P and S were on average 6 to 7% larger than all-electron PySCF's, by up to 0.6 eV, and some metals' were off by as large a share or more. A small shift whose initial- and final-state parts nearly cancel can be off by a larger one. A member with unlike atoms of an element gives the sort that its note names. Unless the quantity names an element, that atom can be of another element from one member to the next, as the one that binds comes first. Outside metals each face has its own zero, its vacuum level, so a change of binding energy between faces includes that of their potentials, and spectra wouldn't show it as it stands. Members can differ in their site and coverage, and their own records have the known errors."], "members": [{"member": "bare Si₀.₅Ge₀.₅(100), with buckled dimers (p(2×2))", "note": "1s of F, bonded to Si of the surface", "r²SCAN": 690.35, "HSE06": 690.21, "PBEsol": 690.26}, {"member": "Si₀.₅Ge₀.₅(100)-(2×1), with one Cl on each dimer atom", "note": "1s of F, bonded to Si of the surface", "r²SCAN": 691.55, "HSE06": 691.49, "PBEsol": 691.38}, {"member": "Si₀.₅Ge₀.₅(100)-(2×1), with one H on each dimer atom", "note": "1s of F, bonded to Si of the surface", "r²SCAN": 690.31, "HSE06": 690.19, "PBEsol": 690.23}, {"member": "Si₀.₅Ge₀.₅(100), with OH on each dimer's Si and H on its Ge, on alternate sides of the row", "note": "1s of F, bonded to Si of the surface", "r²SCAN": 690.1, "HSE06": 690.01, "PBEsol": 689.99}], "agreement": {"margin": 0.1, "all methods": {"on_each_member's_sign": {"agree": 4, "disagree": 0}, "on_each_pair's_order": {"agree": 5, "disagree": 0, "too_close_to_tell": 1}}, "HSE06 against r²SCAN": {"on_each_member's_sign": {"agree": 4, "disagree": 0}, "on_each_pair's_order": {"agree": 5, "disagree": 0, "too_close_to_tell": 1}, "mean_difference": -0.102, "mean_absolute_difference_as_percent_of_the_mean_size": 0.0, "mean_absolute_difference_in_changes_between_members_as_percent_of_their_mean_size": 6.2}, "PBEsol against r²SCAN": {"on_each_member's_sign": {"agree": 4, "disagree": 0}, "on_each_pair's_order": {"agree": 5, "disagree": 0, "too_close_to_tell": 1}, "mean_difference": -0.112, "mean_absolute_difference_as_percent_of_the_mean_size": 0.0, "mean_absolute_difference_in_changes_between_members_as_percent_of_their_mean_size": 6.6}}}, {"quantity": "shift from free NF3's F bonded to N, in eV", "methods_and_checks": ["Plane-wave PAW DFT in VASP 6.6.1, as the difference of total energies with and without a core hole, corrected on a surface for the hole's periodic images. Each functional takes the same structure, which r²SCAN+rVV10 in our DFT code relaxed, mostly from a learned potential's proposal. Each element's binding energies are tied to one measured line, so the functionals' agreement on their size shows little, and it's their changes between members that test them. The runs have a frozen core, and on our test molecules r²SCAN's 2p shifts of Al, Si, P and S were on average 6 to 7% larger than all-electron PySCF's, by up to 0.6 eV, and some metals' were off by as large a share or more. A small shift whose initial- and final-state parts nearly cancel can be off by a larger one. A member with unlike atoms of an element gives the sort that its note names. Unless the quantity names an element, that atom can be of another element from one member to the next, as the one that binds comes first. Outside metals each face has its own zero, its vacuum level, so a change of binding energy between faces includes that of their potentials, and spectra wouldn't show it as it stands. Members can differ in their site and coverage, and their own records have the known errors."], "members": [{"member": "bare Si₀.₅Ge₀.₅(100), with buckled dimers (p(2×2))", "note": "1s of F, bonded to Si of the surface; counted from free NF3's F bonded to N", "r²SCAN": -4.44, "HSE06": -4.64, "PBEsol": -4.51}, {"member": "Si₀.₅Ge₀.₅(100)-(2×1), with one Cl on each dimer atom", "note": "1s of F, bonded to Si of the surface; counted from free NF3's F bonded to N", "r²SCAN": -3.24, "HSE06": -3.37, "PBEsol": -3.39}, {"member": "Si₀.₅Ge₀.₅(100)-(2×1), with one H on each dimer atom", "note": "1s of F, bonded to Si of the surface; counted from free NF3's F bonded to N", "r²SCAN": -4.49, "HSE06": -4.66, "PBEsol": -4.54}, {"member": "Si₀.₅Ge₀.₅(100), with OH on each dimer's Si and H on its Ge, on alternate sides of the row", "note": "1s of F, bonded to Si of the surface; counted from free NF3's F bonded to N", "r²SCAN": -4.7, "HSE06": -4.85, "PBEsol": -4.78}], "agreement": {"margin": 0.1, "all methods": {"on_each_member's_sign": {"agree": 4, "disagree": 0}, "on_each_pair's_order": {"agree": 5, "disagree": 0, "too_close_to_tell": 1}}, "HSE06 against r²SCAN": {"on_each_member's_sign": {"agree": 4, "disagree": 0}, "on_each_pair's_order": {"agree": 5, "disagree": 0, "too_close_to_tell": 1}, "mean_difference": -0.162, "mean_absolute_difference_as_percent_of_the_mean_size": 3.9, "mean_absolute_difference_in_changes_between_members_as_percent_of_their_mean_size": 5.2}, "PBEsol against r²SCAN": {"on_each_member's_sign": {"agree": 4, "disagree": 0}, "on_each_pair's_order": {"agree": 5, "disagree": 0, "too_close_to_tell": 1}, "mean_difference": -0.0875, "mean_absolute_difference_as_percent_of_the_mean_size": 2.1, "mean_absolute_difference_in_changes_between_members_as_percent_of_their_mean_size": 7.0}}}, {"quantity": "N 1s binding energy from the clean face's vacuum level, in eV", "methods_and_checks": ["Plane-wave PAW DFT in VASP 6.6.1, as the difference of total energies with and without a core hole, corrected on a surface for the hole's periodic images. Each functional takes the same structure, which r²SCAN+rVV10 in our DFT code relaxed, mostly from a learned potential's proposal. Each element's binding energies are tied to one measured line, so the functionals' agreement on their size shows little, and it's their changes between members that test them. The runs have a frozen core, and on our test molecules r²SCAN's 2p shifts of Al, Si, P and S were on average 6 to 7% larger than all-electron PySCF's, by up to 0.6 eV, and some metals' were off by as large a share or more. A small shift whose initial- and final-state parts nearly cancel can be off by a larger one. A member with unlike atoms of an element gives the sort that its note names. Unless the quantity names an element, that atom can be of another element from one member to the next, as the one that binds comes first. Outside metals each face has its own zero, its vacuum level, so a change of binding energy between faces includes that of their potentials, and spectra wouldn't show it as it stands. Members can differ in their site and coverage, and their own records have the known errors."], "members": [{"member": "bare Si₀.₅Ge₀.₅(100), with buckled dimers (p(2×2))", "note": "1s of N in FN, bonded to F, and to Si and Ge of the surface; its own record has a doubt. Its energy was slow to settle, probably as electrons drifted into a level that the hole pulls down, so every functional's value may include some or all of that transfer.", "r²SCAN": 403.74, "HSE06": 403.93, "PBEsol": 403.75}, {"member": "Si₀.₅Ge₀.₅(100)-(2×1), with one Cl on each dimer atom", "note": "1s of N in FN, bonded to F, and to Si and Ge of the surface; its own record has a doubt. Its energy was slow to settle, probably as electrons drifted into a level that the hole pulls down, so every functional's value may include some or all of that transfer.", "r²SCAN": 404.75, "HSE06": 405.0, "PBEsol": 404.74}, {"member": "Si₀.₅Ge₀.₅(100)-(2×1), with one H on each dimer atom", "note": "1s of N in F2N, bonded to 2 F, and to Ge of the surface; its own record has a doubt. Its energy was slow to settle, probably as electrons drifted into a level that the hole pulls down, so every functional's value may include some or all of that transfer.", "r²SCAN": 406.39, "HSE06": 406.65, "PBEsol": 406.43}, {"member": "Si₀.₅Ge₀.₅(100), with OH on each dimer's Si and H on its Ge, on alternate sides of the row", "note": "1s of N in F2N, bonded to 2 F, and to Ge of the surface; its own record has a doubt. Its energy was slow to settle, probably as electrons drifted into a level that the hole pulls down, so every functional's value may include some or all of that transfer.", "r²SCAN": 406.22, "HSE06": 406.6, "PBEsol": 406.27}], "agreement": {"margin": 0.1, "all methods": {"on_each_member's_sign": {"agree": 4, "disagree": 0}, "on_each_pair's_order": {"agree": 5, "disagree": 0, "too_close_to_tell": 1}}, "HSE06 against r²SCAN": {"on_each_member's_sign": {"agree": 4, "disagree": 0}, "on_each_pair's_order": {"agree": 5, "disagree": 0, "too_close_to_tell": 1}, "mean_difference": 0.27, "mean_absolute_difference_as_percent_of_the_mean_size": 0.1, "mean_absolute_difference_in_changes_between_members_as_percent_of_their_mean_size": 6.2}, "PBEsol against r²SCAN": {"on_each_member's_sign": {"agree": 4, "disagree": 0}, "on_each_pair's_order": {"agree": 6, "disagree": 0}, "mean_difference": 0.0225, "mean_absolute_difference_as_percent_of_the_mean_size": 0.0, "mean_absolute_difference_in_changes_between_members_as_percent_of_their_mean_size": 2.2}}}, {"quantity": "shift from free NF3's N bonded to 3 F, in eV", "methods_and_checks": ["Plane-wave PAW DFT in VASP 6.6.1, as the difference of total energies with and without a core hole, corrected on a surface for the hole's periodic images. Each functional takes the same structure, which r²SCAN+rVV10 in our DFT code relaxed, mostly from a learned potential's proposal. Each element's binding energies are tied to one measured line, so the functionals' agreement on their size shows little, and it's their changes between members that test them. The runs have a frozen core, and on our test molecules r²SCAN's 2p shifts of Al, Si, P and S were on average 6 to 7% larger than all-electron PySCF's, by up to 0.6 eV, and some metals' were off by as large a share or more. A small shift whose initial- and final-state parts nearly cancel can be off by a larger one. A member with unlike atoms of an element gives the sort that its note names. Unless the quantity names an element, that atom can be of another element from one member to the next, as the one that binds comes first. Outside metals each face has its own zero, its vacuum level, so a change of binding energy between faces includes that of their potentials, and spectra wouldn't show it as it stands. Members can differ in their site and coverage, and their own records have the known errors."], "members": [{"member": "bare Si₀.₅Ge₀.₅(100), with buckled dimers (p(2×2))", "note": "1s of N in FN, bonded to F, and to Si and Ge of the surface; counted from free NF3's N bonded to 3 F; its own record has a doubt. Its energy was slow to settle, probably as electrons drifted into a level that the hole pulls down, so every functional's value may include some or all of that transfer.", "r²SCAN": -10.47, "HSE06": -10.59, "PBEsol": -10.38}, {"member": "Si₀.₅Ge₀.₅(100)-(2×1), with one Cl on each dimer atom", "note": "1s of N in FN, bonded to F, and to Si and Ge of the surface; counted from free NF3's N bonded to 3 F; its own record has a doubt. Its energy was slow to settle, probably as electrons drifted into a level that the hole pulls down, so every functional's value may include some or all of that transfer.", "r²SCAN": -9.46, "HSE06": -9.52, "PBEsol": -9.39}, {"member": "Si₀.₅Ge₀.₅(100)-(2×1), with one H on each dimer atom", "note": "1s of N in F2N, bonded to 2 F, and to Ge of the surface; counted from free NF3's N bonded to 3 F; its own record has a doubt. Its energy was slow to settle, probably as electrons drifted into a level that the hole pulls down, so every functional's value may include some or all of that transfer.", "r²SCAN": -7.82, "HSE06": -7.87, "PBEsol": -7.7}, {"member": "Si₀.₅Ge₀.₅(100), with OH on each dimer's Si and H on its Ge, on alternate sides of the row", "note": "1s of N in F2N, bonded to 2 F, and to Ge of the surface; counted from free NF3's N bonded to 3 F; its own record has a doubt. Its energy was slow to settle, probably as electrons drifted into a level that the hole pulls down, so every functional's value may include some or all of that transfer.", "r²SCAN": -7.99, "HSE06": -7.92, "PBEsol": -7.86}], "agreement": {"margin": 0.1, "all methods": {"on_each_member's_sign": {"agree": 4, "disagree": 0}, "on_each_pair's_order": {"agree": 5, "disagree": 0, "too_close_to_tell": 1}}, "HSE06 against r²SCAN": {"on_each_member's_sign": {"agree": 4, "disagree": 0}, "on_each_pair's_order": {"agree": 5, "disagree": 0, "too_close_to_tell": 1}, "mean_difference": -0.04, "mean_absolute_difference_as_percent_of_the_mean_size": 0.8, "mean_absolute_difference_in_changes_between_members_as_percent_of_their_mean_size": 6.2}, "PBEsol against r²SCAN": {"on_each_member's_sign": {"agree": 4, "disagree": 0}, "on_each_pair's_order": {"agree": 6, "disagree": 0}, "mean_difference": 0.103, "mean_absolute_difference_as_percent_of_the_mean_size": 1.1, "mean_absolute_difference_in_changes_between_members_as_percent_of_their_mean_size": 2.2}}}, {"quantity": "shift from the substrate's own line, of a surface atom that the species has changed, in eV", "methods_and_checks": ["Plane-wave PAW DFT in VASP 6.6.1, as the difference of total energies with and without a core hole, corrected on a surface for the hole's periodic images. Each functional takes the same structure, which r²SCAN+rVV10 in our DFT code relaxed, mostly from a learned potential's proposal. Each element's binding energies are tied to one measured line, so the functionals' agreement on their size shows little, and it's their changes between members that test them. The runs have a frozen core, and on our test molecules r²SCAN's 2p shifts of Al, Si, P and S were on average 6 to 7% larger than all-electron PySCF's, by up to 0.6 eV, and some metals' were off by as large a share or more. A small shift whose initial- and final-state parts nearly cancel can be off by a larger one. A member with unlike atoms of an element gives the sort that its note names. Unless the quantity names an element, that atom can be of another element from one member to the next, as the one that binds comes first. Outside metals each face has its own zero, its vacuum level, so a change of binding energy between faces includes that of their potentials, and spectra wouldn't show it as it stands. Members can differ in their site and coverage, and their own records have the known errors."], "members": [{"member": "bare Si₀.₅Ge₀.₅(100), with buckled dimers (p(2×2))", "note": "2p3/2 of surface Si bonded to Si and Ge, and to F and N of the species", "r²SCAN": 1.3, "HSE06": 1.31, "PBEsol": 1.14}, {"member": "Si₀.₅Ge₀.₅(100)-(2×1), with one Cl on each dimer atom", "note": "3d5/2 of surface Ge bonded to Cl and Si, and to F and N of the species", "r²SCAN": 1.76, "HSE06": 1.8, "PBEsol": 1.59}, {"member": "Si₀.₅Ge₀.₅(100)-(2×1), with one H on each dimer atom", "note": "2p3/2 of surface Si bonded to H, Si and Ge, and to F of the species", "r²SCAN": 1.32, "HSE06": 1.32, "PBEsol": 1.15}, {"member": "Si₀.₅Ge₀.₅(100), with OH on each dimer's Si and H on its Ge, on alternate sides of the row", "note": "3d5/2 of surface Ge bonded to H, Si and Ge, and to N of the species", "r²SCAN": 0.8, "HSE06": 0.85, "PBEsol": 0.71}], "agreement": {"margin": 0.1, "all methods": {"on_each_member's_sign": {"agree": 4, "disagree": 0}, "on_each_pair's_order": {"agree": 5, "disagree": 0, "too_close_to_tell": 1}}, "HSE06 against r²SCAN": {"on_each_member's_sign": {"agree": 4, "disagree": 0}, "on_each_pair's_order": {"agree": 5, "disagree": 0, "too_close_to_tell": 1}, "mean_difference": 0.025, "mean_absolute_difference_as_percent_of_the_mean_size": 1.9, "mean_absolute_difference_in_changes_between_members_as_percent_of_their_mean_size": 6.2}, "PBEsol against r²SCAN": {"on_each_member's_sign": {"agree": 4, "disagree": 0}, "on_each_pair's_order": {"agree": 5, "disagree": 0, "too_close_to_tell": 1}, "mean_difference": -0.148, "mean_absolute_difference_as_percent_of_the_mean_size": 11.4, "mean_absolute_difference_in_changes_between_members_as_percent_of_their_mean_size": 8.6}}}]}